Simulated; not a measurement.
{"formula": "ScMgIn", "space_group": "P6_3/mmc", "property": "relaxed structure and formation energy", "method": {"name": "r²SCAN", "program": "dft", "known_error": "On alloys and other crystals with few anions or none in our tests, it missed measured formation enthalpies by 0.05 eV per atom and volumes by 1.5% on average. Its competing phases and elements may have used any of our builds. Put on one zero, their energies agreed within 0.13 meV per atom in nine of ten, but about one magnetic run in fifty ended in another state."}, "notes": ["A learned potential took the relaxation's first steps, and DFT finished it. No distortion of lower symmetry was looked for, except any that an order of spins or orbitals brings, so the crystal may be unstable against one.", "The hull is built from a list of measured and predicted phases of these elements, in the same method. Most of those were relaxed by a learned potential and then loosely by DFT, which in a few left the potential's cell as it was.", "In our tests the cohesive energies of 22 transition metals missed by 0.4 eV per atom on average, and a compound carries its elements' errors in proportion.", "The states at the Fermi level are averaged over about 0.1 eV.", "The formation energy is relative to hcp Sc (ferromagnetic in r²SCAN, unlike the real metal; the moments lower that metal by about 40 meV per Sc atom), hcp Mg and tetragonal In."], "caution": "Some of these results are doubtful; see the notes after them.", "values": {"formation_energy_eV_per_atom": -0.383, "energy_above_hull_meV_per_atom": 4, "cohesive_energy_eV_per_atom": 3.1, "band_gap_eV": 0.0, "states_at_fermi_level_per_eV_per_atom": 0.67, "unenhanced_sommerfeld_coefficient_mJ_per_K2_per_mol_of_atoms": 1.57, "density_g_per_cm3": 4.58, "volume_Å3_per_atom": 22.23, "magnetic_order": "ferromagnetic", "kind_of_order_is_decided_in_this_method": false, "net_moment_μB_per_formula_unit": 0.1, "dimensions_of_bonding": 3, "is_polar": false, "nearest_neighbours_Å": {"Mg–In": 2.8, "Sc–Mg": 3.24}, "neighbours": {"Sc": "6 Mg at 3.24 Å, 6 In at 3.24 Å and 2 Sc at 3.28 Å", "Mg": "5 In (3 at 2.80 and 2 at 3.28 Å) and 6 Sc at 3.24 Å", "In": "5 Mg (3 at 2.80 and 2 at 3.28 Å) and 6 Sc at 3.24 Å"}, "lowest_mixture_of_other_formulas": [{"formula": "ScMg2In", "space_group": "P4/mmm", "share_of_atoms": 0.667, "formation_energy_eV_per_atom": -0.302, "structure_is_from": "Alexandria"}, {"formula": "ScIn", "space_group": "P4/mmm", "share_of_atoms": 0.333, "formation_energy_eV_per_atom": -0.556, "structure_is_from": "the Materials Project"}], "energy_above_that_mixture_meV_per_atom": 4}, "structure": {"cell": {"a": 4.843, "c": 6.568}, "sites": [["Sc", "2a", 0, 0, 0], ["Mg", "2c", "1/3", "2/3", 0.25], ["In", "2d", "1/3", "2/3", 0.75]], "relaxed_in": "r²SCAN", "before_relaxation": {"source": "a calculated one from the Alexandria database", "space_group": "P6_3/mmc", "cell": {"a": 4.863, "c": 6.577}, "sites": [["Sc", "2a", 0, 0, 0], ["Mg", "2c", "1/3", "2/3", 0.25], ["In", "2d", "1/3", "2/3", 0.75]]}}, "notes_on_the_results": {"notes": ["Learned potentials relaxed some other structures of this formula and put them higher, and DFT didn't calculate them, so one may still be lower. Of those with another symmetry than this one, the nearest is in space group P-62m, and is estimated to lie about 20 meV per atom higher.", "The relaxed crystal is itself among the listed phases, one from Alexandria.", "The magnetic order is undecided, since the lowest states are too close to rank with confidence. DFT often gives a metal weak moments that the real one lacks, so this one's may not be real."]}, "run_times": {"relaxation_and_ground_state": ["The learned potential PET-MAD, first guess at the structure, which DFT may not use (6 atoms): 15 s on 4 vCPUs (AMD EPYC).", "r²SCAN single point, 8 runs: from 9 s (6 atoms, 384 k-points, light settings) to 42 s (12 atoms, 192 k-points, spin-polarised, light settings) on 4 vCPUs, summing to 2.8 min.", "r²SCAN single point, 3 runs (12 atoms, 192 k-points, spin-polarised, light settings): 9 to 13 s each on 16 vCPUs (AMD EPYC), summing to 32 s.", "r²SCAN relaxation (6 atoms, 384 k-points, 5 steps): 13 s on 4 vCPUs (AMD EPYC).", "r²SCAN relaxation, 2 runs (6 atoms, 800 k-points, 4 steps): 9 s and 15 s (spin-polarised) on 16 vCPUs (AMD EPYC).", "r²SCAN single point with band energies (6 atoms, 800 k-points, bands at 152 k-points, spin-polarised): 12 s on 16 vCPUs (AMD EPYC).", "Together these used 31 vCPU-minutes."]}}